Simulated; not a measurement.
{"formula": "YbAu", "space_group": "Pnma", "property": "optical response and colour of a metal", "method": {"name": "r²SCAN", "program": "dft", "known_error": "In our tests on 21 metals, its reflectance near 633 nm missed the measured one by 4 percentage points in the median, but by 19 to 28 in copper, TiN and AuAl₂, and in an earlier test by 38 in VN."}, "notes": ["The spectrum is that of independent particles, without local fields or spin–orbit coupling. The free electrons' damping isn't calculated, but taken as 0.1 eV. The transitions between bands are smeared by 0.1 eV, and their lifetimes, which would smooth peaks and dips, are left out.", "A reflectance is a flat surface's at normal incidence, and the colour is that of its mirror reflection in daylight. They and ε are means over polarisations. The film is free-standing and has that mean ε, and the sunlight is AM1.5G. The sphere is far smaller than the wavelength, and a value for a range is a mean over photon energy.", "r²SCAN puts the filled d bands of Au too high, so any transitions from them begin too low, in a true metal by some tenths of an eV. Correlation, which makes the electrons of a narrow f band heavier, is left out, so the real plasma energies are probably lower. r²SCAN misplaces the f levels of Yb, so the transitions from or to them are unreliable.", "The lowest plasmon is taken as the first energy at which ε₁ rises through zero with an ε₂ under 2, or under 5 if that zero is sharp. The strongest peak of energy loss can lie far higher. Over 8 eV ε₁ often grazes zero, so the plasmon can be many eV wide, and another zero could have counted. Its energy hasn't been tested against measurement.", "The remaining notes are on the crystal's structure and ground state.", "r²SCAN binds trivalent Yb too weakly, by about 0.6 eV for each Yb atom beyond its usual error, and divalent YbCl₂ by 0.4, in our tests against measurement. It also puts Yb's filled 4f levels too high, which narrows the gap of a compound of divalent Yb or closes it."], "caution": "The crystal's structure or ground state is in some doubt; see the notes after the results.", "values": {"unscreened_plasma_energy_of_free_electrons_eV": 3.25, "least_unscreened_plasma_energy_over_polarisations_eV": 2.77, "polarisation_of_plasmon_and_onset": "along b", "lowest_plasmon_eV": 11.11, "interband_onset_eV": null, "reflectance_percent": {"450 nm": 48, "550 nm": 60, "633 nm": 67, "650 nm": 67}, "permittivity_at_633_nm": {"ε1": -11, "ε2": 12}, "interband_ε2": {"0.5 eV": 86, "0.75 eV": 68, "1 eV": 38, "1.25 eV": 31, "1.5 eV": 26, "2 eV": 11, "3 eV": 6.3, "5 eV": 4.7}, "plasmonic_quality_−ε1/ε2_at_633_nm": 0.86, "colour_CIELAB": {"L*": 82, "a*": 1, "b*": 12, "C*": 12}, "sunlight_absorbed_by_an_opaque_piece_percent": 36, "daylight_through_a_10_nm_film_percent": 39, "width_of_hyperbolic_range_eV": 0.0, "absorption_of_a_small_sphere_in_water_um2_per_um3": {"400 to 700 nm": 30, "700 to 1350 nm": 4.6}, "mean_interband_ε2_from_800_to_2500_nm": 48}, "structure": {"cell": {"a": 7.293, "b": 4.549, "c": 5.777}, "sites": [["Yb", "4c", 0.181, 0.25, 0.1402], ["Au", "4c", 0.0423, 0.25, 0.6497]], "relaxed_in": "r²SCAN", "starting_structure": "a calculated one from the Materials Project"}, "ground_state": {"method": "r²SCAN", "program": "dft", "energy_above_hull_meV_per_atom": 0, "magnetic_order": "none"}, "notes_on_the_results": {"notes": ["The free electrons' plasma energy is 3.25 eV (3.3 along a, 3.7 along b and 2.8 along c). The plasmon is given for light polarised along b, where the crystal conducts best. That polarisation's ε₁ first rises through zero at 0.45 eV, but with an ε₂ of 94 that is too damped to count as a plasmon. The lowest zero that is sharp, or has little loss, is the plasmon at 11.11 eV. By axis, the lowest plasmons are: 4.22 eV (a zero at 0.41 eV is too damped) along a, none under 8 eV (a zero at 0.45 eV is too damped) along b and none under 8 eV (a zero at 0.34 eV is too damped) along c.", "Up to 8 eV, the mean ε₂ of the transitions between bands has a local peak of 4.7 at 5.1 eV. For light polarised along b, the ε₂ of the transitions between bands is already over 1 at 0.3 eV, the lowest energy that is looked at, so no onset is given. A clear window, in which it stays under 1 just above the plasmon, is looked for only where the plasmon lies under 5 eV.", "At 633 nm, by axis, ε is −6.5 + 9.8i along a, −12 + 13i along b and −14 + 14i along c. Depending on the polarisation, it reflects 60% along a, 68% along b and 71% along c, a contrast of 12 points by the unrounded values.", "Between 0.5 and 5 eV, a small sphere of it in water absorbs with its most prominent peak at 4.04 eV, where its cross-section for each volume is 80 μm² per μm³ and ε is −1.4 + 2.8i for the polarisation that absorbs most. The sphere's plasmon needs ε₁ near −3.5 and a small ε₂.", "From 6.50 eV to 7.65 eV, ε₁ is negative for one polarisation and positive for another, and that is the widest of several such stretches. But to count as hyperbolic it has to be larger in size than ε₂ in both, and no such range is 0.05 eV wide. Within that stretch it comes nearest at 7.50 eV, where ε is 0.42 + 3.9i along a, −0.50 + 3.6i along b and 0.58 + 4.1i along c.", "The remaining notes are on the crystal's structure and ground state.", "Spin–orbit coupling takes the ground state's density of states at the Fermi level from 0.79 to 2.60 per eV per atom. So large a change may come from a sharp peak, and is then unreliable."]}, "run_times": {"this_property": ["r²SCAN single point with independent-particle optics (8 atoms, 320 k-points, 74 empty bands): 37 min on 4 vCPUs (AMD EPYC)."]}}